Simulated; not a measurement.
{"formula": "Sc2GeSe4", "space_group": "Fd-3m", "property": "self-trapping of a carrier as a small polaron", "of": {"carrier": "hole"}, "method": {"name": "r²SCAN+rVV10 supercell at one k-point, searched from several distortions in PBEsol, with the carrier's self-interaction avoided by taking its energy from an orbital of the distorted, neutral cell and its forces from a run with a twentieth of it", "program": "VASP 6.6.1, with our DFT code for the permittivities", "known_error": "In 34 cases in oxides and halides, of which only three were free holes, it agreed with measurement on whether a carrier traps itself."}, "notes": ["A starting distortion around a single atom was calculated for Se, Sc and Ge."], "caution": "The crystal's structure or ground state is in some doubt; see the notes after the results.", "values": {"trapping_energy_eV": 0.0}, "structure": {"origin_choice": 2, "cell": {"a": 11.253}, "sites": [["Sc", "16c", 0, 0, 0], ["Ge", "8b", 0.375, 0.375, 0.375], ["Se", "32e", 0.2402, 0.2402, 0.2402]], "relaxed_in": "r²SCAN+rVV10", "starting_structure": "a calculated one from the Open Quantum Materials Database"}, "ground_state": {"method": "r²SCAN+rVV10", "program": "our DFT code", "energy_above_hull_meV_per_atom": 88, "magnetic_order": "none"}, "notes_on_the_results": {"notes": ["The supercell has 56 atoms, and its images lie 11.3 Å apart. In that cell, at one mean-value k-point, away from Γ, VASP relaxed five starting distortions with PBEsol, in which none bound the hole, and then the likeliest of them with r²SCAN+rVV10. In r²SCAN+rVV10, at that k-point, the undistorted cell's highest filled orbital is 57% on Se, 22% on Ge and 21% on Sc, counting only what lies within spheres about the atoms.", "No self-trapped hole was found. From the likeliest starting structure it spread too far to count as localised in both functionals, even when the forces that it exerts on the atoms were artificially increased. So the trapping energy is given as 0. A large polaron, wider than the cell, isn't ruled out.", "The remaining notes are on the crystal's structure and ground state.", "Another structure of this formula, one built by analogy in space group Pnma, lies 16 meV per atom below the crystal.", "At its size, the gap in r²SCAN+rVV10 is typically 20 to 40% too narrow, by our tests, and can be under half the real one."]}, "run_times": {"this_property": ["Our DFT code, r²SCAN single point, 2 runs (14 atoms): 8 s (3×3×3 k-mesh) and 10 s (5×5×5 k-mesh) on 4 vCPUs (AMD EPYC).", "Our DFT code, r²SCAN single point with band energies, 3 runs (14 atoms, 4×4×4 k-mesh): from 12 s (bands at 15 k-points) to 16 s (bands at 33 k-points) on 4 vCPUs (AMD EPYC), summing to 42 s.", "Our DFT code, r²SCAN DFPT Γ-point phonons, permittivity and Born charges with their ground state (14 atoms, 4×4×4 k-mesh, 6×6×6 k-mesh for the density and further k-points of its own for the field's response): 73 s on 16 vCPUs (AMD EPYC)."]}}